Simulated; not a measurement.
{"material": "amorphous SiO₂/largely crystalline HfO₂ with an oxide layer of 75% C and 25% Dy", "family": "dipole layers between amorphous silica and largely crystalline hafnia", "design": {"dopant": "Dy", "codopant": "C", "share": 75}, "added_cations_1e14_per_cm2": {"C": 5.44, "Dy": 1.81}, "method": "Learned potentials made this structure. NEP89 quenched the two films, and PET-MAD relaxed them, and then, with every mass set to 25 u, melted the middle of the stack at 5000 K, held it at 3200 K for 4.5 ps, cooled it to 1400 K in 9 ps and then to 100 K, and relaxed it. r²SCAN in our DFT code at 500 eV (PAW, Γ point, dipole correction) then relaxed it for up to 12 steps, towards 0.12 eV/Å. Atoms tagged 0 stayed where the potentials put them, and those tagged 2 moved as one body. The undoped stacks' and crystalline oxides' values were calculated beforehand in our DFT code, with the same PAW files. A threshold shift is the vacuum step of a blank, which is the same stack with a layer of HfO₂, less this stack's. The learned potential is poor for open 4f shells, so it melted Y in place of Dy, and only the DFT relaxation tells the two apart. There Dy is trivalent, with its 4f electrons held in the core, so their levels are left out of the gap. In trials with C alone, no chain of bonds joined the silica to the hafnia in 12 of 16 cells. The shift of such a cell is that of two separate faces with the oxide between them, and not of a bonded gate stack. About half of the carbon was free CO₂.", "check_against_measurements": "This method missed its check: for six elements, differences between mean shifts were 0.32 V off, where 0.25 was allowed and predicting no change gives 0.44. That supports a large change's direction, and not its size. The other quantities are unchecked. No measured shift was compared for C. Measured with Dy alone, in other stacks: about −0.25 V from a 1 nm cap, of which an unknown share reached the interface (Van Elshocht et al., Journal of Vacuum Science and Technology B 27, 209, 2009).", "limits": "There is no silicon channel, gate metal or fixed charge, and the layer was put at the interface by hand. The potentials have no explicit long-range electrostatics. PET-MAD's energies favour large dipoles more than r²SCAN's do, so it probably exaggerates differences between layers. The slab's free faces can set its gap. The melt's height is fixed by an assumed volume for each oxide, which the added thickness mostly repeats.", "note": "This is one small glass. Its step scatters from glass to glass by 0.6 to 1.2 V, depending on the layer, so only the mean of many is a prediction. A state's shares are as our DFT code divides it among the atoms, and another division would give other shares.", "caution": "Some of these results are doubtful; see the notes after them.", "zero_of_the_shifts": "The blank only adds HfO₂ to HfO₂, which should shift nothing, yet its vacuum step lies 0.26 ± 0.05 V from that of the stack with no layer, for an unknown cause. So the zero of these shifts is unsure by about that much, and those from the blank were mostly more negative than the measured ones.", "r2SCAN": {"vacuum_step_hafnia_less_silica_eV": -2.1, "slab_gap_eV": 4.008, "highest_filled_state_shares": {"Si": 0.0, "O": 0.95, "Hf": 0.03, "Dy": 0.02, "C": 0.0}, "lowest_empty_state_shares": {"Si": 0.0, "O": 0.39, "Hf": 0.61, "Dy": 0.0, "C": 0.0}, "threshold_shift_V": 0.322, "largest_force_left_eV_per_angstrom": 2.089, "dopants": {"C": {"effective_coordination_number": 2.45, "oxygen_bond_angstrom": 1.215, "share_of_its_oxygens_on_Si": 0.07, "share_of_its_oxygens_on_Hf": 0.27}, "Dy": {"effective_coordination_number": 6.02, "oxygen_bond_angstrom": 2.285, "share_of_its_oxygens_on_Si": 0.0, "share_of_its_oxygens_on_Hf": 0.62}}, "Si_O_Si_bridges": 47, "oxygens_on_one_Si": 2, "O_O_bonds": 0}, "structure_from_the_learned_potentials": {"cell_angstrom": [10.5, 10.5, 30.0], "elements": "Si O O Si O O O O O O O O O O Si O O O O Si O Si O Si O O O Si O O Si O Si Si O O O O O Si O O Si Si Si Si Si O O O O O O Si Si O O O Si Si Si Si O O O O O O Si Si O O O O O Hf O O Hf Hf O O O Hf Hf O Hf O Hf O O Hf O O O O O O O O O O Hf Hf O Hf O Hf Hf Hf O O Hf O O O O O O O O Hf O O O O O O Hf O O Hf O Hf Hf O Hf O Hf Hf Hf O O O O O O Dy O O C C O O O Dy O O C O O C O O C C O", "tags": "01100000110010110111111101010010011001101110101111100110110000110000011012222112121222122211122222122121112111112111221112112121122211112221212211111111111111111111111", "positions_angstrom": [[5.218, 5.362, 7.929], [1.353, 6.197, 11.586], [8.404, 3.921, 9.316], [4.324, 3.213, 6.04], [1.137, 1.319, 5.856], [6.629, 0.207, 6.059], [0.399, 10.289, 8.01], [4.559, 6.758, 7.37], [0.564, 4.34, 9.447], [2.967, 1.222, 12.574], [2.836, 3.386, 5.398], [2.194, 7.564, 6.586], [0.904, 8.173, 9.84], [7.838, 1.337, 8.176], [0.987, 2.801, 9.177], [9.587, 6.257, 10.046], [4.456, 1.588, 6.169], [9.094, 9.3, 9.772], [5.704, 6.81, 11.811], [9.344, 1.228, 13.204], [5.444, 5.402, 9.531], [4.485, 9.758, 9.327], [3.93, 0.289, 10.421], [6.86, 2.522, 11.923], [0.028, 6.51, 5.438], [9.188, 0.051, 12.111], [10.154, 7.907, 7.591], [0.226, 7.101, 10.883], [5.563, 3.87, 5.164], [4.366, 4.037, 7.463], [1.74, 2.209, 12.098], [4.326, 9.26, 6.218], [7.028, 4.199, 5.866], [9.618, 4.975, 9.066], [9.869, 7.986, 11.936], [3.38, 8.829, 8.582], [7.637, 2.713, 6.074], [5.517, 8.715, 10.011], [3.014, 10.199, 15.1], [1.472, 2.885, 6.135], [3.812, 5.102, 11.54], [7.368, 8.787, 11.835], [5.828, 8.433, 11.576], [0.607, 7.782, 6.268], [2.424, 5.247, 12.337], [0.201, 0.11, 6.389], [8.866, 9.162, 11.406], [5.561, 1.577, 12.224], [0.317, 1.828, 12.789], [8.081, 2.311, 13.019], [4.864, 9.499, 12.421], [1.792, 2.91, 7.726], [9.182, 0.542, 6.078], [5.371, 5.33, 11.162], [8.468, 2.286, 9.319], [9.522, 5.233, 7.487], [6.31, 4.083, 11.72], [1.795, 2.224, 10.453], [10.381, 8.952, 8.823], [7.81, 1.194, 6.574], [5.103, 0.162, 6.61], [3.623, 8.076, 7.157], [10.068, 1.985, 9.214], [7.545, 1.92, 10.58], [5.194, 0.178, 8.218], [0.514, 9.245, 5.554], [6.644, 5.122, 7.161], [0.252, 3.848, 5.662], [9.777, 5.136, 5.9], [4.334, 0.527, 11.979], [1.901, 3.754, 12.573], [8.309, 4.967, 5.178], [2.102, 4.646, 19.118], [5.454, 8.476, 23.011], [5.456, 5.757, 22.827], [1.958, 7.012, 24.408], [1.957, 5.758, 22.827], [3.657, 7.016, 20.494], [0.075, 8.872, 19.284], [5.452, 1.756, 24.4], [7.222, 9.766, 21.14], [3.703, 0.463, 24.765], [3.733, 9.803, 21.186], [7.204, 9.594, 23.297], [0.205, 4.349, 23.314], [1.952, 3.231, 23.018], [7.304, 8.684, 19.349], [7.201, 2.904, 24.834], [8.951, 1.756, 24.403], [8.954, 3.235, 23.022], [3.733, 1.868, 21.125], [3.568, 3.172, 19.597], [9.26, 2.419, 19.95], [7.204, 8.158, 24.83], [1.948, 0.508, 22.813], [8.958, 5.762, 22.833], [8.951, 0.509, 22.814], [1.956, 8.478, 23.01], [0.146, 4.704, 21.141], [0.202, 2.903, 24.836], [5.453, 0.505, 22.812], [5.472, 4.266, 19.301], [3.704, 4.346, 23.307], [5.915, 0.631, 17.442], [0.171, 10.122, 21.087], [5.548, 5.752, 20.678], [3.706, 8.16, 24.829], [1.838, 5.766, 20.716], [7.36, 3.298, 19.347], [8.981, 6.0, 20.514], [4.913, 0.871, 15.582], [3.697, 4.583, 21.193], [5.455, 7.01, 24.409], [1.775, 2.091, 19.567], [0.45, 7.199, 20.438], [1.842, 9.753, 19.069], [7.201, 0.462, 24.769], [3.708, 5.715, 24.782], [5.718, 9.875, 19.072], [8.784, 4.744, 18.972], [7.12, 7.088, 20.636], [3.705, 9.595, 23.293], [7.276, 4.623, 21.158], [8.956, 7.506, 19.003], [7.205, 5.715, 24.787], [5.889, 7.804, 14.878], [8.955, 8.481, 23.019], [2.997, 3.039, 17.087], [8.753, 0.775, 20.808], [5.455, 3.23, 23.015], [0.212, 5.716, 24.79], [1.951, 1.756, 24.401], [2.974, 7.472, 18.437], [5.276, 0.587, 20.669], [9.315, 0.184, 16.65], [8.909, 10.082, 19.201], [0.206, 9.596, 23.295], [0.2, 0.462, 24.77], [8.957, 7.013, 24.415], [2.118, 0.451, 20.656], [7.204, 4.349, 23.312], [7.475, 9.894, 17.137], [3.702, 2.904, 24.83], [0.209, 8.159, 24.829], [3.223, 6.803, 15.759], [8.476, 6.067, 16.083], [0.079, 9.171, 17.176], [2.223, 8.662, 16.642], [6.945, 1.809, 20.702], [2.75, 5.89, 13.811], [5.828, 6.646, 14.821], [3.913, 7.268, 19.217], [5.162, 7.122, 18.922], [5.79, 5.49, 14.757], [4.221, 9.768, 16.896], [0.217, 3.326, 18.631], [7.158, 2.178, 17.724], [10.166, 1.753, 17.306], [3.265, 3.149, 15.952], [10.482, 5.093, 16.711], [3.502, 3.259, 14.839], [9.467, 5.586, 16.402], [1.382, 7.448, 14.749], [9.322, 0.633, 14.712], [2.418, 6.737, 14.784], [4.03, 10.45, 15.786], [4.74, 1.643, 18.854]]}, "structure_after_r2SCAN": {"cell_angstrom": [10.5, 10.5, 30.0], "elements": "Si O O Si O O O O O O O O O O Si O O O O Si O Si O Si O O O Si O O Si O Si Si O O O O O Si O O Si Si Si Si Si O O O O O O Si Si O O O Si Si Si Si O O O O O O Si Si O O O O O Hf O O Hf Hf O O O Hf Hf O Hf O Hf O O Hf O O O O O O O O O O Hf Hf O Hf O Hf Hf Hf O O Hf O O O O O O O O Hf O O O O O O Hf O O Hf O Hf Hf O Hf O Hf Hf Hf O O O O O O Dy O O C C O O O Dy O O C O O C O O C C O", "tags": "01100000110010110111111101010010011001101110101111100110110000110000011012222112121222122211122222122121112111112111221112112121122211112221212211111111111111111111111", "positions_angstrom": [[5.218, 5.362, 7.929], [1.339, 6.182, 11.582], [8.408, 3.925, 9.319], [4.324, 3.213, 6.04], [1.137, 1.319, 5.856], [6.629, 0.207, 6.059], [0.399, 10.289, 8.01], [4.559, 6.758, 7.37], [0.56, 4.372, 9.434], [2.926, 1.215, 12.52], [2.836, 3.386, 5.398], [2.194, 7.564, 6.586], [0.908, 8.168, 9.832], [7.838, 1.337, 8.176], [0.993, 2.839, 9.164], [9.572, 6.269, 10.053], [4.456, 1.588, 6.169], [9.101, 9.302, 9.782], [5.631, 6.801, 11.829], [9.369, 1.315, 13.098], [5.521, 5.432, 9.509], [4.488, 9.75, 9.319], [3.909, 0.265, 10.413], [6.833, 2.532, 11.89], [0.028, 6.51, 5.438], [9.128, 0.051, 12.133], [10.154, 7.907, 7.591], [0.224, 7.106, 10.878], [5.563, 3.87, 5.164], [4.366, 4.037, 7.463], [1.77, 2.269, 12.031], [4.326, 9.26, 6.218], [7.028, 4.199, 5.866], [9.607, 4.991, 9.064], [9.893, 8.007, 11.94], [3.38, 8.829, 8.582], [7.637, 2.713, 6.074], [5.514, 8.714, 10.014], [3.828, 10.867, 14.918], [1.472, 2.885, 6.135], [3.778, 5.06, 11.332], [7.37, 8.72, 11.81], [5.817, 8.416, 11.576], [0.607, 7.782, 6.268], [2.477, 5.255, 12.26], [0.201, 0.11, 6.389], [8.859, 9.158, 11.413], [5.536, 1.582, 12.176], [0.27, 1.934, 12.532], [8.057, 2.337, 12.982], [4.869, 9.503, 12.426], [1.792, 2.91, 7.726], [9.182, 0.542, 6.078], [5.363, 5.334, 11.122], [8.476, 2.29, 9.312], [9.522, 5.233, 7.487], [6.29, 4.094, 11.702], [1.889, 2.336, 10.403], [10.381, 8.952, 8.823], [7.81, 1.194, 6.574], [5.103, 0.162, 6.61], [3.623, 8.076, 7.157], [10.085, 2.0, 9.243], [7.534, 1.926, 10.562], [5.194, 0.178, 8.218], [0.514, 9.245, 5.554], [6.644, 5.122, 7.161], [0.252, 3.848, 5.662], [9.777, 5.136, 5.9], [4.313, 0.524, 11.962], [1.99, 3.771, 12.637], [8.309, 4.967, 5.178], [3.225, 4.743, 18.615], [6.559, 8.576, 22.509], [6.56, 5.858, 22.325], [3.062, 7.112, 23.906], [3.061, 5.858, 22.325], [4.822, 7.068, 19.717], [1.088, 8.989, 18.774], [6.557, 1.856, 23.898], [8.3, 9.873, 20.64], [4.807, 0.564, 24.263], [4.819, 9.918, 20.699], [8.308, 9.694, 22.795], [1.309, 4.449, 22.812], [3.056, 3.332, 22.516], [8.285, 8.749, 18.824], [8.305, 3.004, 24.332], [10.056, 1.857, 23.9], [10.058, 3.335, 22.519], [4.82, 1.98, 20.59], [4.707, 3.296, 19.079], [10.388, 2.52, 19.484], [8.308, 8.258, 24.328], [3.052, 0.608, 22.311], [10.062, 5.863, 22.331], [10.055, 0.61, 22.312], [3.06, 8.579, 22.508], [1.279, 4.803, 20.629], [1.306, 3.003, 24.334], [6.557, 0.606, 22.31], [6.635, 4.402, 18.775], [4.808, 4.446, 22.805], [6.983, 0.641, 16.997], [1.26, 10.223, 20.567], [6.706, 5.852, 20.177], [4.81, 8.26, 24.327], [2.967, 5.868, 20.206], [8.466, 3.342, 18.836], [10.08, 6.079, 20.009], [5.885, 1.292, 15.25], [4.824, 4.703, 20.684], [6.559, 7.11, 23.907], [2.965, 2.141, 18.944], [1.596, 7.267, 19.826], [2.94, 9.763, 18.558], [8.305, 0.562, 24.267], [4.812, 5.815, 24.28], [6.667, 9.979, 18.659], [9.85, 4.823, 18.467], [8.265, 7.157, 20.252], [4.809, 9.695, 22.791], [8.4, 4.667, 20.653], [9.999, 7.629, 18.569], [8.31, 5.815, 24.285], [6.9, 7.936, 14.77], [10.06, 8.581, 22.517], [4.435, 3.47, 16.514], [9.832, 0.879, 20.319], [6.559, 3.331, 22.513], [1.317, 5.816, 24.288], [3.055, 1.856, 23.899], [4.476, 7.736, 17.618], [6.388, 0.727, 20.208], [10.148, 0.487, 16.494], [9.95, 10.254, 18.674], [1.31, 9.697, 22.793], [1.304, 0.562, 24.268], [10.062, 7.114, 23.913], [3.215, 0.521, 20.113], [8.308, 4.449, 22.81], [8.366, 9.695, 16.837], [4.806, 3.004, 24.328], [1.313, 8.26, 24.327], [4.007, 7.198, 15.079], [9.87, 6.435, 15.454], [1.032, 9.426, 16.762], [3.191, 9.042, 16.206], [8.061, 1.939, 20.269], [2.937, 5.944, 13.673], [6.852, 6.798, 14.965], [5.228, 7.428, 18.516], [6.53, 7.265, 18.415], [6.832, 5.656, 15.166], [5.252, 10.022, 16.367], [1.343, 3.46, 18.159], [8.607, 1.901, 17.326], [11.385, 1.927, 16.8], [4.624, 3.625, 15.368], [11.678, 5.265, 16.311], [4.777, 3.79, 14.241], [10.765, 5.862, 15.882], [2.003, 7.824, 14.518], [9.575, 0.855, 14.629], [2.98, 7.038, 14.415], [4.963, 10.922, 15.447], [6.033, 1.873, 18.368]]}, "notes_on_the_results": {"known_limit": "Where our DFT code holds a lanthanide's 4f shell in the core, it uses pslibrary's PAW files with an added f projector. That projector was set by agreement with VASP, so a repeat in VASP isn't wholly independent. "}, "run_times": ["melt and quench of 2 cells with the learned potential PET-MAD, 64 runs (167 atoms): 2,157 to 5,094 s each on 4 vCPUs (AMD EPYC, Intel Xeon).", "r²SCAN relaxation in our DFT code, 122 runs (167 atoms): 182 to 1,385 s each on 16 vCPUs (AMD EPYC, Intel Xeon).", "HSE06 single point in our DFT code, 4 runs (167 atoms): 470 to 719 s each on 16 vCPUs (AMD EPYC).", "r²SCAN relaxation in our DFT code (167 atoms): 643 s on 16 vCPUs (AMD EPYC)."]}